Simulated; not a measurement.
{"formula": "LiLa2ReO6", "space_group": "P2_1/c", "property": "magnetic ground state among collinear orders", "method": {"name": "r²SCAN", "program": "dft", "known_error": "On insulators without a U in our tests, it told rightly whether a magnet has a net moment or is an antiferromagnet in 124 of 135, missed measured ordered moments by 0.4 μB on average, and gave an order to 9 of 22 that really have none. Its competing phases and elements may have used one too. Put on one zero, their energies agreed within 0.13 meV per atom in nine of ten, but about one magnetic run in fifty ended in another state."}, "notes": ["The moments are spins alone, and a site's is that within a sphere whose radius is about 0.4 of its atom's shortest bond. That holds only a third to three quarters of a 4d or 5d ion's spin.", "A label such as O1 counts that element's sites, in the structure's order.", "The values with spin–orbit coupling rest on a further run, with no atom moved and the spins started along c. All the others leave it out.", "The magnetic orders were compared without spin–orbit coupling, which is strong on Re, and can change which is lowest."], "caution": "Some of these results are doubtful; see the notes after them.", "values": {"magnetic_order": "antiferromagnetic", "kind_of_order_is_decided_in_this_method": true, "net_moment_μB_per_formula_unit": 0.0, "site_moments_μB": {"Re": [0.84, -0.84], "O1": [0.09, -0.09], "O2": [0.04, -0.04], "O3": [0.04, -0.04]}, "with_spin_orbit": {"sizes_of_spin_moments_μB": {"Re": 0.82}}, "without_it_on_the_same_k_points": {"sizes_of_spin_moments_μB": {"Re": 0.84}}, "list_of_orders": [{"order": "the ground state's order (spins opposed in half of the Re–Re pairs at 5.56 Å, 2/3 at 5.61 Å and all at 5.72 Å)", "energy_meV_per_magnetic_atom": -2.2}, {"order": "spins opposed in half of the Re–Re pairs at 5.56 Å, 1/3 at 5.61 Å and all at 5.72 Å", "energy_meV_per_magnetic_atom": -1.2}, {"order": "parallel spins", "energy_meV_per_magnetic_atom": 0}, {"order": "spins opposed in none of the Re–Re pairs at 5.56 Å, all at 5.61 Å and none at 5.72 Å", "energy_meV_per_magnetic_atom": 2.1}, {"order": "spins opposed in all of the Re–Re pairs at 5.56 Å, 1/3 at 5.61 Å and none at 5.72 Å", "energy_meV_per_magnetic_atom": 2.9}]}, "structure": {"cell": {"a": 5.603, "b": 5.715, "c": 9.555, "beta": 125.19}, "sites": [["Li", "2a", 0, 0, 0], ["La", "4e", 0.2337, 0.0508, 0.747], ["Re", "2d", 0.5, 0, 0.5], ["O", "4e", 0.1653, 0.1995, 0.4541], ["O", "4e", 0.2637, 0.7224, 0.4551], ["O", "4e", 0.3449, 0.0192, 0.259]], "relaxed_in": "r²SCAN", "starting_structure": "a calculated one from the Materials Project"}, "ground_state": {"method": "r²SCAN", "program": "dft", "energy_above_hull_meV_per_atom": 35}, "notes_on_the_results": {"notes": ["By their coarse meshes of k-points, the list's energies can be several meV off.", "Spins are opposed in half of the Re–Re pairs at 5.57 Å and in 2/3 at 5.61 Å. The spins form alternating (1 1 −1) layers, 4.0 Å apart.", "This is the lowest state found from nine collinear starts. The list's distances and energies, per Re, are from rougher runs with fewer k-points, on the structure relaxed from parallel spins. With the two compared states relaxed and with the full k-points, this state lies 2.9 meV per Re below parallel spins. The list leaves out further states, from +2.5 up.", "Without a U, the gap in r²SCAN of a compound with moments on an open d shell can be several times too narrow."]}}